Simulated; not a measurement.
{"step": "SiH2Cl2* → SiHCl2* + H*", "covered_by": "Si*, 21 in the cell, or 13.7 a nm²", "face": "NbSi₂(10-12)", "about": "Part of a network of reactions for the thermal atomic layer deposition of NbSi2 on itself. The slab was cut from the crystal at rev-vdW-DF2's lattice (a = 4.810, c = 6.607 Å), and is 7.6 Å thick, with its lowest 52% of atoms held and Si outermost. In rev-vdW-DF2 it had the lowest surface energy, by only 1 to 3%, of 24 endings of 6 low-index faces that aren't polar, each in its smallest cell, at chemical potentials midway between those of the film's equilibria with its two neighbouring solids. In rev-vdW-DF2's tests of this slab with Cl, CO and an adatom, a finer k-mesh than the energies' moved an energy of adsorption by up to 0.006 eV (0.5%), a wider cell (where the site was the same) by 0.01 eV (1.0%), and more held layers by 0.03 eV (2.5%), where the percentages are of those energies' mean size.", "method": "Plane-wave PAW DFT in our DFT code. rev-vdW-DF2 made the structures and vibrations, from starts that learned potentials proposed, and r²SCAN+rVV10, optB88-vdW and RPBE are single points on those structures. optB88-vdW is close kin to rev-vdW-DF2, so their agreement shows little. RPBE has no dispersion, so it binds large fragments too weakly, to the slab and to each other. A star marks what is adsorbed. Energies are electronic, with no zero-point energy unless they say so. PET-MAD ran with D3 dispersion. The slab is Nb27Si60, with its lowest 45 atoms held, in a cell of 1.53 nm² by 27.5 Å, with a dipole correction. Its k-mesh is 2×2 shifted for structures and 3×3 shifted for energies, which are extrapolated from a Gaussian smearing of 0.2 eV. Each energy had a search for lower electronic states. rev-vdW-DF2's also tested for a magnet, and the other methods have spin only where it found one. In a bond or a structure the slab's atoms are marked (s) and the layer's (l), and z is from the slab's highest atom under the layer alone. Atoms count as bonded within 1.22 times the sum of their covalent radii plus 0.1 Å, and hollows of different stacking aren't told apart. Wavenumbers are with the slab held still, so by the reduced mass the stretch of a bond to one of its atoms is too low, by up to about half where that atom is much the lighter. The layer is held still too, so the stretch of a heavy atom's bond to one of its light atoms can be several times too low. The layer serves as the surface. Its atoms stay near their places in the lowest arrangement found in which all touch the slab, and none of the slab's moves by over about 1.8 Å. Each energy is taken against that layer alone. Whatever the equation names is added to the whole layer. Whether such a layer would form, or last at a process's temperature, isn't tested here. Each reactant and product is at its lowest found, in a cell of its own with the whole layer. But SiH2Cl2* was sought by landing the free molecule, so a lower form may lie behind a barrier. A path may pass through such a form, and the values still count from the given one.", "the_layer_alone_in_rev-vdW-DF2": {"copies_by_their_bonds": {"Si to 1 Nb and 1 Si": 9, "Si to 1 Si": 4, "Si to 2 Nb and 2 Si": 2, "Si to 1 Nb and 3 Si": 2, "Si to 1 Nb and 2 Si": 2, "Si to 2 Nb and 1 Si": 1, "Si to 2 Si": 1}, "contacts_of_bonding_length_between_copies": {"Si–Si": 29}}, "search": "The learned potential PET-MAD began 18 scans and 40 guesses with the bonds half made, and refined the lowest. DFT tried 3 of its lowest paths, and a lower one may exist. Moves between sites are taken to be faster than the step.", "known_errors": ["Against 15 barriers of small molecules on Ru, Rh, Ir and NiAl, derived from measurements (three are those of functionals that match molecular beams, one of them RPBE), the mean absolute error was 0.41 eV (46% of the mean size) in rev-vdW-DF2, 0.50 (55%) in r²SCAN+rVV10, 0.35 (39%) in optB88-vdW and 0.16 (18%) in RPBE. On average rev-vdW-DF2 put the 7 from the gas 0.56 eV (77%) too low, the 5 splittings on the surface 0.29 eV (31%) too low and the 3 recombinations 0.28 eV (22%) too high. In rev-vdW-DF2, 29 differences between them of over 0.2 eV (0.87 on average) were 58% off, and 86% had the right sign. So rev-vdW-DF2 missed our pass mark (0.2 eV and 25%, with differences under 50% off and 85% right in sign). RPBE met it. Trends between faces are barely tested. No measured case had a halogen, a precursor or a large ligand, or was on Mo or a silicide.", "That check is of clean faces. Among spectators only two values were checked, water's binding among O on Ru and CO's barrier to burning among O on Rh (with 0.44 of a layer, against the measured 0.5), and the mean absolute error was 0.18 eV (20% of the mean size) in rev-vdW-DF2, 0.33 (37%) in r²SCAN+rVV10, 0.18 (21%) in optB88-vdW and 0.27 (30%) in RPBE. These are too few for a pass.", "A lower arrangement may exist. A fragment that is no step's reactant has seldom had such a start.", "Of 161 random states and tops on covered faces, a search twice as long from another seed found one lower by over 0.1 eV for 29 (18%), by 1.12 eV at most, and only a higher one for 25. It found one for 1 of the 2 that had none.", "In 14 random cases with no spin in the narrower cells, VASP's r²SCAN+rVV10 gave the saddles' heights over their two ends within 0.008 eV of this program's on average (1.0% of their mean size), and 0.04 eV at worst."], "outcome": "The top is a saddle that was converged on DFT's forces, with a negative curvature along its mode. DFT relaxations from its two sides gave the structures before and after it. Those could stop at 0.05 eV/Å, so either may be a shelf and no true minimum.", "top_above_the_reactants_eV": {"covered": {"rev-vdW-DF2": 0.59, "r²SCAN+rVV10": 0.62, "optB88-vdW": 0.66, "RPBE": 0.78, "range": "0.19 eV, 29% of their mean size (0.07 eV without RPBE)"}, "clean": {"rev-vdW-DF2": 0.02, "r²SCAN+rVV10": 0.03, "optB88-vdW": 0.04, "RPBE": 0.03}}, "top_above_the_free_molecule_eV": {"covered": {"rev-vdW-DF2": 0.14, "r²SCAN+rVV10": 0.19, "optB88-vdW": 0.12, "RPBE": 0.99, "range": "0.87 eV, 242% of their mean size (0.07 eV without RPBE)", "signs": "agree"}, "clean": {"rev-vdW-DF2": -0.92, "r²SCAN+rVV10": -0.9, "optB88-vdW": -0.75, "RPBE": 0.01}}, "top_above_the_products_eV": {"covered": {"rev-vdW-DF2": 1.48, "r²SCAN+rVV10": 1.75, "optB88-vdW": 1.67, "RPBE": 1.76, "range": "0.28 eV, 17% of their mean size (0.27 eV without RPBE)"}, "clean": {"rev-vdW-DF2": 0.43, "r²SCAN+rVV10": 0.55, "optB88-vdW": 0.53, "RPBE": 0.46}}, "reaction_energy_eV": {"covered": {"rev-vdW-DF2": -0.89, "r²SCAN+rVV10": -1.12, "optB88-vdW": -1.01, "RPBE": -0.98, "range": "0.23 eV, 23% of their mean size (0.23 eV without RPBE)", "signs": "agree"}, "clean": {"rev-vdW-DF2": -0.41, "r²SCAN+rVV10": -0.52, "optB88-vdW": -0.5, "RPBE": -0.42}}, "rise_of_the_top_from_the_clean_face_eV": {"rev-vdW-DF2": 1.06, "r²SCAN+rVV10": 1.09, "optB88-vdW": 0.87, "RPBE": 0.98, "range": "0.22 eV, 22% of their mean size (0.22 eV without RPBE)", "signs": "agree"}, "rates": {"about": "By transition-state theory, at kT/h over the highest in free energy of the top and the two sides, with no tunnelling, diffusion or count of equivalent paths. Where two fragments meet, a constant is per site, and is to be multiplied by both coverages. The adsorbate's atoms vibrate harmonically on a rigid slab, with imaginary modes and those under 50 cm⁻¹ raised to that, which understates the entropy of what is loosely bound. They leave out the layer's own vibrations and the entropy of its arrangements.", "°C": [200, 300, 400], "forward": {"rev-vdW-DF2_zero_point_change_to_the_top_eV": -0.08, "rev-vdW-DF2_prefactor_over_the_top_at_300_°C_per_s": "4.1e+11", "log10_rate_constant_per_s": {"rev-vdW-DF2": [6.2, 7.2, 7.8], "r²SCAN+rVV10": [5.8, 6.8, 7.6], "optB88-vdW": [5.4, 6.5, 7.3], "RPBE": [4.2, 5.5, 6.4], "range": [2.0, 1.7, 1.4], "range_without_RPBE": [0.8, 0.7, 0.5]}}, "backward": {"rev-vdW-DF2_zero_point_change_to_the_top_eV": -0.06, "rev-vdW-DF2_prefactor_over_the_top_at_300_°C_per_s": "3.8e+12", "log10_rate_constant_per_s": {"rev-vdW-DF2": [-2.5, 0.2, 2.0], "r²SCAN+rVV10": [-5.4, -2.2, 0.0], "optB88-vdW": [-4.5, -1.5, 0.6], "RPBE": [-5.5, -2.3, -0.1], "range": [3.0, 2.5, 2.1], "range_without_RPBE": [2.9, 2.4, 2.0]}}, "from_the_gas": {"about": "Of an ideal gas that is trapped at every collision, and then either leaves or takes this step, on 15 sites a nm².", "collisions_per_site_and_s_at_10_Pa": [8000.0, 7300.0, 6700.0], "log10_chance_per_collision": {"rev-vdW-DF2": [-5.3, -4.9, -4.7], "r²SCAN+rVV10": [-5.8, -5.4, -5.0], "optB88-vdW": [-5.0, -4.7, -4.5], "RPBE": [-14.3, -12.4, -11.0], "range": [9.3, 7.7, 6.5], "range_without_RPBE": [0.8, 0.7, 0.5]}}}, "in_rev-vdW-DF2": {"apart": {"SiH2Cl2*": "no bond to the slab", "SiHCl2*": "Si to 1 Si", "H*": "H to 1 Si"}, "along_the_path": {"before": {"eV_against_the_top_on_the_structures_mesh": -0.56, "parting_Si2–H4_Å": 1.48, "bonded": "no bond to the slab"}, "top": {"eV_against_the_top_on_the_structures_mesh": 0.0, "parting_Si2–H4_Å": 1.67, "bonded": "Si to 1 Si; H to 1 Si"}, "after": {"eV_against_the_top_on_the_structures_mesh": -0.68, "parting_Si2–H4_Å": 3.31, "bonded": "Si to 1 Si; H to 1 Si"}}, "at_the_top": {"bonds_to_the_slab_Å": {"Si2–Si(l)": [2.69], "H4–Si(l)": [1.79]}, "own_bonds_Å": {"Cl1–Si2": 2.12, "Si2–H3": 1.5, "Si2–H4": 1.67, "Si2–Cl5": 2.08}, "bader_charge_e": -0.34, "bader_charges_e": {"Cl1": -0.74, "Si2": 2.27, "H3": -0.61, "H4": -0.53, "Cl5": -0.74}, "work_function_eV": {"the_layer_alone": 4.68, "with_it": 4.99}, "wavenumbers_cm-1": "103i 26 47 60 84 151 265 387 504 538 687 795 816 1131 2092", "structure_Å": "Cl1 0.00 0.00 4.09; Si2 1.79 -1.04 3.64; H3 2.74 -0.13 4.37; H4 1.06 -1.62 2.26; Cl5 1.85 -2.85 4.66; Si(l) 3.72 -1.17 1.77; Si(l) 0.00 -2.46 1.08"}}, "notes": ["SiH2Cl2* is bound differently on the clean face (Si to 2 Nb and 1 Si; H to 1 Nb (×2)), so the two faces' values are of unlike states.", "SiH2Cl2* is taken as it lands from the gas, with no full bond from its Si to the slab. A form with one may be much lower, and may be the one in which it lands on another face.", "In RPBE the reactant lies above the free molecule at this structure, so barriers and rates from that state mean little there."], "doubts": ["Some of these results are doubtful; see the notes after them."], "notes_on_the_results": {"doubts": ["In rev-vdW-DF2 1 of 3 starts of SiH2Cl2* on the clean face didn't stay as they were. The lowest of those became SiHCl2* + H*, 0.22 eV above the given state, which may be short-lived.", "SiHCl2* moves an atom of the slab or the layer by 1.15 Å, so it doesn't simply lie on the face as that was cut.", "The top moves an atom of the slab or the layer by 0.76 Å, so it doesn't simply lie on the face as that was cut."]}, "run_times": ["a search for a fragment's layers with the learned potential PET-MAD (120 atoms): 4,608 s on 16 vCPUs (AMD EPYC).", "anneals by molecular dynamics, and relaxations with a learned potential, and not DFT (108 atoms): 109 s on one shared H100.", "relaxations with a learned potential, and not DFT (108 atoms): 1 s on one shared H100.", "rev-vdW-DF2 relaxation of a slab in our DFT code, 5 runs (108 atoms): 69 to 358 s each on 16 vCPUs (AMD EPYC, Intel Xeon).", "rev-vdW-DF2 single point on a slab in our DFT code, with a search for lower electronic states, 4 runs (108 to 113 atoms): 25 to 713 s each on 16 vCPUs (AMD EPYC, Intel Xeon).", "a search for a fragment's poses with the learned potential PET-MAD (113 atoms): 580 s on 16 vCPUs (AMD EPYC).", "a search for a step's saddles with the learned potential PET-MAD (113 atoms): 1,616 s on 16 vCPUs (AMD EPYC).", "rev-vdW-DF2 search for a saddle and its ends in our DFT code, with the learned potential PET-MAD choosing the steps (113 atoms): 1,694 s on 16 vCPUs (Intel Xeon).", "r²SCAN+rVV10 single point on a slab in our DFT code, with a search for lower electronic states, 2 runs (108 to 113 atoms): 391 to 526 s each on 16 vCPUs (Intel Xeon).", "optB88-vdW single point on a slab in our DFT code, with a search for lower electronic states, 2 runs (108 to 113 atoms): 86 to 140 s each on 16 vCPUs (Intel Xeon).", "RPBE single point on a slab in our DFT code, with a search for lower electronic states, 2 runs (108 to 113 atoms): 66 to 109 s each on 16 vCPUs (AMD EPYC, Intel Xeon).", "rev-vdW-DF2 force constants of an adsorbate by finite differences in our DFT code (113 atoms): 469 s on 16 vCPUs (AMD EPYC)."]}